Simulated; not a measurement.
{"formula": "Sr2ScWO6", "space_group": "R-3", "property": "electronic permittivity and Born charges", "method": {"name": "HSE06 perturbation theory, with the ions held, on the structure from r²SCAN+U (U = 3 eV on W), in its magnetic order and averaged over that order's domains", "program": "dft", "known_error": "In our tests of HSE06 on 15 magnetic insulators, beside four in which it gave no value or didn't finish, the electronic permittivity was typically 6% from the measured one, and no crystal's mean error was much over 10%, except in two compounds of Eu, whose values were 20 and 51% too high, but no tested crystal had a moment on a 4d or 5d metal."}, "notes": ["The indices and the reflectance, at normal incidence, hold well below the gap and above the vibrations, and the polarisability is by Clausius and Mossotti's relation. A single permittivity is a mean over directions, and the single index and the reflectance follow from the mean electronic permittivity. The principal indices are listed lowest first, and the birefringence is their spread.", "Tensors have x along a and y in the plane of a and b, and a Born tensor is that of the atom at its site's listed position, with a row for each direction of the field.", "The structure's stability wasn't tested in HSE06.", "The values leave out spin–orbit coupling.", "The remaining notes are on the crystal's structure and ground state.", "The gap in r²SCAN+U may be too narrow, but a U on Mo or W can also open a gap in a crystal that is really a metal.", "The magnetic orders were compared without spin–orbit coupling, which is strong on W, and can change which is lowest.", "r²SCAN+U can choose the wrong magnetic order, or give one to a crystal that really has none.", "A U can give moments to a compound with one d electron that really has none, as it does the metal SrVO₃, and VO₂, whose ions really pair.", "With a U, an order of the d orbitals can distort a crystal far more than it really does."], "caution": "Some of these results are doubtful; see the notes after them.", "structure": {"cell": {"a": 5.735, "c": 13.625}, "sites": [["Sr", "6c", 0, 0, 0.251], ["Sc", "3a", 0, 0, 0], ["W", "3b", 0, 0, 0.5], ["O", "18f", 0.0079, 0.4502, 0.2467]], "relaxed_in": "r²SCAN+U (U = 3 eV on W)", "starting_structure": "a calculated one, made by putting other elements into a structure from the Materials Project or the Crystallography Open Database and relaxing it with the learned potential PET-OMat"}, "values": {"electronic_permittivity": 5.16, "refractive_index": 2.27, "principal_refractive_indices": [2.261, 2.261, 2.29], "birefringence": 0.03, "reflectance_below_the_gap": 0.151, "electronic_polarisability_Å3_per_formula_unit": 17.9, "electronic_permittivity_tensor": [[5.11, 0, 0], [0, 5.11, 0], [0, 0, 5.25]], "born_charges_e": [{"site": "Sr", "mean": 2.54, "tensor": [[2.52, 0.06, 0], [-0.06, 2.52, 0], [0, 0, 2.57]]}, {"site": "Sc", "mean": 4.9, "tensor": [[4.89, -0.38, 0], [0.38, 4.89, 0], [0, 0, 4.9]]}, {"site": "W", "mean": 6.22, "tensor": [[6.39, 0.26, 0], [-0.26, 6.39, 0], [0, 0, 5.88]]}, {"site": "O", "mean": -2.7, "tensor": [[-2.98, -0.75, 1.1], [-0.76, -2.46, 0.77], [1.15, 0.89, -2.65]]}]}, "ground_state": {"method": "r²SCAN+U", "program": "dft", "energy_above_hull_meV_per_atom": 0, "magnetic_order": "antiferromagnetic"}, "notes_on_the_results": {"notes": ["Where the gap without exact exchange is narrow or closed, as it is here, HSE06's electronic permittivity can be far off.", "The remaining notes are on the crystal's structure and ground state.", "The crystal's relaxation began in space group I4/m with 10 atoms in the primitive cell, and didn't keep that symmetry.", "The lowest calculated mixture of competing phases rests on the fitted energy of W, with which that metal's compounds are usually off by 0.1 eV for each of its atoms, and seldom by over 0.3. Alloys and other metal-rich compounds of W are left out in r²SCAN+U, and one of them might lower the mixture."]}, "run_times": {"this_property": ["HSE06 single point (20 atoms, 32 k-points, spin-polarised): 6.1 min on 16 vCPUs (AMD EPYC).", "HSE06 DFPT permittivity and Born charges with their ground state (20 atoms, 32 k-points, further k-points of its own for the field's response, spin-polarised): 62 min on 32 vCPUs (AMD EPYC).", "Together these used 34 vCPU-hours."]}}